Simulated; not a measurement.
{"material": "amorphous B₂₇N₂₇H₂₄Si₂₂ at 2.616 g/cm³", "nominal_atomic_percent": {"B": 27.0, "H": 24.0, "N": 27.0, "Si": 22.0}, "how_its_cells_were_made": "Learned potentials (NEPs) cooled 6 melts of about 120 atoms (starting temperature 3400 to 3700 K) at 7.5 to 32 K/ps, at the stated density. Of several coolings of each, the amorphous one of lowest energy was annealed by the learned potential PET-MAD. The amorphous ones were 4 from NEP89 and 1 from the NEP fitted to PBEsol. VASP, in r²SCAN+rVV10 without spin, then relaxed each glass's atoms at 0 K. Springs hindered gas molecules from forming while it was hot, and where there is Si they also hinder any O from bonding to C or H. The density is an input. So fast a quench leaves far more dangling bonds than a real film has, and the composition may really crystallise or unmix.", "remarks": ["Some of these results are doubtful; see the notes after them."], "cells": 5, "density": {"method": "It's an input.", "g_per_cm3": 2.62}, "pressure": {"method": "The static pressure at that density, in r²SCAN+rVV10 by our DFT code.", "known_error": "It was within 1.5 GPa of VASP's in 19 films. It depends on the quench, and isn't a prediction of a deposited film's stress.", "caution": "Some of these results are doubtful; see the notes after them.", "gpa": 10.6, "notes_on_the_results": {"caution": ["At this density the quenched network is strongly compressed, so the values below aren't those of a film that is free of stress."]}}, "thermal_conductivity": {"method": "Calculated by the harmonic theory of Allen and Feldman, in r²SCAN+rVV10 without spin, by our plane-wave PAW DFT code. That relaxed each cell's atoms again at its volume, to 0.003 eV/Å, and found its force constants by perturbation theory, at 500 eV and the k-point (¼, ¼, ¼). They were interpolated to 4×4×4 wavevectors, with the long-ranged forces of the Born charges. Those forces are left out in cell 5, where the filled and empty levels at that k-point, which may be a defect's, lie within 0.5 eV, and the levels there are smeared by 0.05 eV. A mode's diffusivity sums its couplings to the others by the heat flux, and we gave that sum's delta function a Gaussian's standard deviation of 1.9 to 2.1 meV, which is four spacings of the lower half of the modes. The modes have Bose–Einstein statistics, and the structure is frozen at every temperature. Anharmonicity, the long free paths of sound waves, any electrons' heat and a film's interfaces are left out.", "known_error": "It failed its check, and can read far too low. For 17 films of silicon nitride, silicon and carbon at room temperature, it gave a median 0.7 of the measured value, and 0.4 to 1.0 for eight in ten. It told them apart no better than one constant does. Hydrogenated silicon came out at a third of the measured value, and a bulk diamond-like carbon at under a tenth. Three carbon films read 0.8 to 1.5 at room temperature, and 0.4 to 0.9 at 100 K.", "numerical_tests": "In tests on ten networks' cells, more k-points moved the value at 300 K by 1% or less, and the Born charges' forces by up to 3%. Twice the atoms raised silicon's by 11%. VASP's force constants, with our own sum, agreed within about 1% in one cell.", "cautions": ["Some of these results are doubtful; see the notes after them."], "at_300_k_w_per_m_k": 1.06, "its_standard_error_over_the_cells": 0.02, "by_cell_at_300_k_w_per_m_k": {"1": 1.06, "2": 1.04, "3": 1.05, "4": 1.16, "5": 1.02}, "thermal_diffusivity_at_300_k_mm2_per_s": 0.479, "by_temperature_w_per_m_k": {"100 K": 0.417, "150 K": 0.649, "200 K": 0.827, "250 K": 0.962, "300 K": 1.06, "400 K": 1.21, "500 K": 1.29, "600 K": 1.35}, "notes_on_the_results": {"cautions": ["In every cell, halving or doubling the Gaussian changes the value at 100 K by 14 to 20%."]}}, "minimum_thermal_conductivity": {"method": "Cahill and Pohl's formula, for comparison, with the speeds of sound from Voigt's averages of VASP's r²SCAN+rVV10 elastic constants. For those a learned potential proposed how the ions follow a strain.", "known_error": "For 17 films, the value at 300 K was a median 0.75 of the measured one, and 0.55 to 1.5 for eight in ten. It told them apart no better than one constant does.", "longitudinal_and_transverse_speeds_km_per_s": [10.2, 5.75], "at_300_k_w_per_m_k": 1.8, "at_high_temperature_w_per_m_k": 2.9}, "thermodynamics": {"method": "Our harmonic sums over the same r²SCAN+rVV10 modes of our DFT code, at constant volume.", "known_error": "They weren't checked against measurements. They leave out anharmonicity, expansion, the glass transition and the configurational entropy.", "heat_capacity_j_per_g_k": {"100 K": 0.19, "150 K": 0.363, "200 K": 0.537, "250 K": 0.702, "300 K": 0.85, "400 K": 1.09, "500 K": 1.26, "600 K": 1.39}, "vibrational_entropy_at_300_k_j_per_k_and_mole_of_atoms": 7.93, "zero_point_energy_mev_per_atom": 154.0}, "vibrations": {"method": "Our sums over the same harmonic r²SCAN+rVV10 modes and Allen–Feldman diffusivities of our DFT code, with the cells pooled. A participation ratio is 1 where all atoms share a mode's energy equally.", "known_error": "They weren't checked against measurements. In four cells of various glasses, VASP's wavenumbers agreed within about 5 cm⁻¹ (root mean square). So small a cell describes the lowest band poorly, and overstates a localised mode's participation ratio.", "columns": ["per cent of the modes", "their mean diffusivity in mm²/s", "per cent of the conductivity at 300 K", "their mean participation ratio at Γ", "per cent of the infrared intensity at Γ, by the Born charges of cells 1, 2, 3 and 4"], "by_wavenumber_per_cm": {"0 to 200": [6.4, 1.077, 31.1, 0.26, 0.8], "200 to 400": [17.5, 0.589, 40.6, 0.34, 4.1], "400 to 600": [16.2, 0.361, 17.5, 0.34, 7.9], "600 to 800": [16.8, 0.21, 7.1, 0.27, 15.2], "800 to 1000": [16.8, 0.135, 2.8, 0.21, 24.2], "1000 to 1200": [11.3, 0.086, 0.7, 0.12, 16.5], "1200 to 1400": [5.6, 0.078, 0.2, 0.07, 15.9], "1400 to 1600": [1.4, 0.018, 0.0, 0.02, 3.2], "1600 to 1800": [0.1, 0.016, 0.0, 0.01, 1.0], "1800 to 2000": [0.6, 0.002, 0.0, 0.01, 1.3], "2000 to 2200": [0.8, 0.001, 0.0, 0.01, 1.3], "2200 to 2400": [1.8, 0.003, 0.0, 0.01, 3.1], "2400 to 2600": [2.2, 0.003, 0.0, 0.01, 1.7], "2600 to 2800": [1.4, 0.002, 0.0, 0.01, 1.6], "2800 to 3000": [0.3, 0.001, 0.0, 0.01, 0.5], "3000 to 3200": [0.2, 0.002, 0.0, 0.01, 0.6], "3200 to 3400": [0.3, 0.0, 0.0, 0.01, 0.5], "3400 to 3600": [0.3, 0.0, 0.0, 0.01, 0.5], "3600 to 3800": [0.1, 0.0, 0.0, 0.01, 0.1]}}, "dielectric_response": {"method": "Perturbation theory in r²SCAN+rVV10 by our DFT code, on a shifted 2×2×2 mesh, with the ions' part from the harmonic modes at Γ. One soft mode can dominate that part in a cell, so these are medians over cells 1, 2, 3 and 4.", "known_error": "These weren't checked against measurements, and defect levels in a quenched cell's gap can inflate them. In 16 cells the electronic constant was a median 7% above that of a method in VASP, and the static one 11%.", "electronic_dielectric_constant": 6.34, "static_dielectric_constant": 10.6, "mean_born_charges_e": {"B": 0.67, "H": -0.3, "N": -2.57, "Si": 2.6}}, "notes_on_the_results": {"remarks": ["1 of the 6 melts ended with crystallites or stacked layers, and is left out."]}, "run_times": ["r²SCAN+rVV10 relaxation, perturbation theory with a field and Allen–Feldman sums in our DFT code, 4 runs (118 to 123 atoms): 625 to 831 s each on 16 vCPUs (AMD EPYC).", "r²SCAN+rVV10 relaxation, perturbation theory and Allen–Feldman sums in our DFT code (118 atoms): 490 s on 16 vCPUs (AMD EPYC)."]}